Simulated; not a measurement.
{"material": "amorphous Ge₄₀As₁₇Se₄₃", "nominal_atomic_percent": {"As": 17.0, "Ge": 40.0, "Se": 43.0}, "how_its_cells_were_made": "A learned potential (a NEP) cooled 6 melts of about 100 atoms (starting temperature 1200 K) at 0.7 K/ps, under 0.3 GPa, and another, PET-MAD, annealed them. VASP, in r²SCAN+rVV10 without spin, then relaxed each glass's atoms and volume at 0 K. The melts were cooled under a load, which was chosen to bring six trial glasses near their measured densities. So fast a quench leaves more disorder than a real glass has, and the composition may really crystallise or unmix.", "cells": 6, "density": {"method": "The volume that VASP's r²SCAN+rVV10 gave after the learned potential's quench.", "known_error": "It was about 4% under the measured density in 32 chalcogenide glasses and films.", "g_per_cm3": 4.7}, "thermal_conductivity": {"method": "Calculated by the harmonic theory of Allen and Feldman, in r²SCAN+rVV10 without spin, by our plane-wave PAW DFT code. That relaxed each cell's atoms again at its volume, to 0.003 eV/Å, and found its force constants by perturbation theory, at 300 eV and Γ. They were interpolated to 4×4×4 wavevectors, with the long-ranged forces of the Born charges. A mode's diffusivity sums its couplings to the others by the heat flux, and we gave that sum's delta function a Gaussian's standard deviation of 0.42 to 0.46 meV, which is four spacings of the lower half of the modes. The modes have Bose–Einstein statistics, and the structure is frozen at every temperature. Anharmonicity, the long free paths of sound waves, any electrons' heat and a film's interfaces are left out.", "known_error": "It usually reads low, and it failed its check on changes. For about 35 chalcogenide glasses and films at room temperature, it gave a median of about 0.75 of the measured value, and 0.6 to 1.15 for eight in ten. Most bulk selenides read about 0.7, as did Ge₂Sb₂Te₅, the best-measured film, while one laboratory's films and two Te-rich glasses mostly read high. It followed the changes among bulk Ge–Ga–Se glasses, but among like tellurides it did worse than assuming none. Other temperatures are unchecked, and many such glasses soften or crystallise below 600 K.", "numerical_tests": "In tests on about ten chalcogenide cells, another k-point moved the value at 300 K by up to 4%, and the recommended 500 eV by about 1% at most. Leaving out the Born charges' forces lowered it by 2 to 6%. VASP's force constants, with our own sum, gave 7% more in one cell. Twice the atoms moved GeSe₂'s by −1 ± 3%.", "at_300_k_w_per_m_k": 0.189, "its_standard_error_over_the_cells": 0.004, "by_cell_at_300_k_w_per_m_k": {"1": 0.199, "2": 0.183, "3": 0.187, "4": 0.198, "5": 0.176, "6": 0.188}, "thermal_diffusivity_at_300_k_mm2_per_s": 0.129, "by_temperature_w_per_m_k": {"100 K": 0.166, "150 K": 0.179, "200 K": 0.184, "250 K": 0.187, "300 K": 0.189, "400 K": 0.19, "500 K": 0.191, "600 K": 0.191}}, "minimum_thermal_conductivity": {"method": "Cahill and Pohl's formula, for comparison, with the speeds of sound from Voigt's averages of VASP's r²SCAN+rVV10 elastic constants. For those a learned potential proposed how the ions follow a strain.", "known_error": "It reads high. For about 35 chalcogenides, the value at 300 K was a median 1.3 times the measured one, and 1.1 to 2.1 for eight in ten. Such cells' Young's moduli average about 14% under the measured ones, so the speeds are probably a little low.", "longitudinal_and_transverse_speeds_km_per_s": [2.77, 1.56], "at_300_k_w_per_m_k": 0.36, "at_high_temperature_w_per_m_k": 0.37}, "thermodynamics": {"method": "Our harmonic sums over the same r²SCAN+rVV10 modes of our DFT code, at constant volume.", "known_error": "They weren't checked against measurements. They leave out anharmonicity, expansion, the glass transition and the configurational entropy.", "heat_capacity_j_per_g_k": {"100 K": 0.224, "150 K": 0.271, "200 K": 0.293, "250 K": 0.305, "300 K": 0.312, "400 K": 0.319, "500 K": 0.323, "600 K": 0.325}, "vibrational_entropy_at_300_k_j_per_k_and_mole_of_atoms": 39.0, "zero_point_energy_mev_per_atom": 27.7}, "vibrations": {"method": "Our sums over the same harmonic r²SCAN+rVV10 modes and Allen–Feldman diffusivities of our DFT code, with the cells pooled. A participation ratio is 1 where all atoms share a mode's energy equally.", "known_error": "They weren't checked against measurements. In four cells of various glasses, VASP's wavenumbers agreed within about 5 cm⁻¹ (root mean square). So small a cell describes the lowest band poorly, and overstates a localised mode's participation ratio.", "columns": ["per cent of the modes", "their mean diffusivity in mm²/s", "per cent of the conductivity at 300 K", "their mean participation ratio at Γ", "per cent of the infrared intensity at Γ, by the Born charges of every cell"], "by_wavenumber_per_cm": {"0 to 20": [1.1, 0.756, 6.6, 0.3, 0.1], "20 to 40": [6.1, 0.358, 17.9, 0.44, 1.2], "40 to 60": [9.0, 0.265, 19.4, 0.46, 2.2], "60 to 80": [10.8, 0.206, 18.0, 0.48, 3.0], "80 to 100": [10.8, 0.162, 14.1, 0.49, 4.8], "100 to 120": [8.6, 0.119, 8.2, 0.44, 4.4], "120 to 140": [5.3, 0.075, 3.1, 0.32, 4.6], "140 to 160": [3.8, 0.046, 1.4, 0.19, 6.8], "160 to 180": [5.4, 0.044, 1.8, 0.23, 8.7], "180 to 200": [6.6, 0.047, 2.4, 0.22, 11.7], "200 to 220": [5.9, 0.034, 1.5, 0.18, 10.6], "220 to 240": [7.2, 0.029, 1.6, 0.17, 11.9], "240 to 260": [7.4, 0.035, 1.8, 0.18, 12.6], "260 to 280": [6.5, 0.031, 1.4, 0.16, 9.5], "280 to 300": [4.5, 0.02, 0.6, 0.1, 6.1], "300 to 320": [1.0, 0.007, 0.0, 0.05, 1.5], "320 to 340": [0.1, 0.001, 0.0, 0.03, 0.1]}}, "dielectric_response": {"method": "Perturbation theory in r²SCAN+rVV10 by our DFT code, on one shifted k-point, with the ions' part from the harmonic modes at Γ. One soft mode can dominate that part in a cell, so these are medians over every cell.", "known_error": "These weren't checked against measurements, and defect levels in a quenched cell's gap can inflate them. In 99 chalcogenide cells the electronic constant was a median 6% above that of a method in VASP, and the static one 9%. In every cell, the program warned that the k-points may be too few for this response.", "electronic_dielectric_constant": 10.8, "static_dielectric_constant": 17.5, "mean_born_charges_e": {"As": -0.27, "Ge": 1.97, "Se": -1.76}}, "run_times": ["r²SCAN+rVV10 relaxation, perturbation theory with a field and Allen–Feldman sums in our DFT code, 6 runs (97 to 103 atoms): 872 to 1,213 s each on 16 vCPUs (AMD EPYC)."]}